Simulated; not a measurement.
{"formula": "C11H16Cl3N5Pd", "space_group": "P-1", "property": "electric field gradients and quadrupole couplings", "method": {"name": "r²SCAN+rVV10", "program": "dft", "known_error": "In our tests on 74 crystals, 83 quadrupole couplings of various elements lay typically 10% from the measured ones, and within 25% four times in five, though small ones can be far off."}, "notes": ["The gradients are for atoms at rest. Vzz is the tensor's principal value of largest size. A coupling is the size of eQVzz/h, for the isotope's tabulated quadrupole moment Q (Stone, IAEA, INDC(NDS)-0833, 2021). A site's number counts its element's sites in the structure's order.", "Our tests had no ²H, and no ¹⁴N in a molecule. Where water or a CH₃, NH₃ or NH₄ group turns, a measured coupling is an average, and can be far smaller.", "The remaining notes are on the crystal's structure and ground state.", "In a crystal of molecules, the gap in r²SCAN+rVV10 was typically 35 to 45% narrower than by G₀W₀ in our tests."], "caution": "Some of these results are doubtful; see the notes after them.", "values": {"sites": {"Pd": {"Vzz_1e21_V_per_m2": null}, "C1": {"Vzz_1e21_V_per_m2": 2.6, "asymmetry": 0.17}, "C2": {"Vzz_1e21_V_per_m2": -3.4, "asymmetry": 0.76}, "C3": {"Vzz_1e21_V_per_m2": 2.46, "asymmetry": 0.16}, "C4": {"Vzz_1e21_V_per_m2": 2.76, "asymmetry": 0.23}, "C5": {"Vzz_1e21_V_per_m2": -1.72, "asymmetry": 0.78}, "C6": {"Vzz_1e21_V_per_m2": -2.86, "asymmetry": 0.13}, "C7": {"Vzz_1e21_V_per_m2": 2.57, "asymmetry": 0.16}, "C8": {"Vzz_1e21_V_per_m2": -1.85, "asymmetry": 0.73}, "C9": {"Vzz_1e21_V_per_m2": 0.64, "asymmetry": 0.04}, "C10": {"Vzz_1e21_V_per_m2": 3.2, "asymmetry": 0.19}, "C11": {"Vzz_1e21_V_per_m2": 0.8, "asymmetry": 0.37}, "N1": {"Vzz_1e21_V_per_m2": 4.15, "asymmetry": 0.95, "isotope": "14N", "quadrupole_coupling_size_MHz": 2.05, "highest_NQR_line_MHz": 2.02}, "N2": {"Vzz_1e21_V_per_m2": -4.62, "asymmetry": 0.97, "isotope": "14N", "quadrupole_coupling_size_MHz": 2.28, "highest_NQR_line_MHz": 2.27}, "N3": {"Vzz_1e21_V_per_m2": -9.1, "asymmetry": 0.37, "isotope": "14N", "quadrupole_coupling_size_MHz": 4.5, "highest_NQR_line_MHz": 3.79}, "N4": {"Vzz_1e21_V_per_m2": -9.32, "asymmetry": 0.29, "isotope": "14N", "quadrupole_coupling_size_MHz": 4.61, "highest_NQR_line_MHz": 3.78}, "N5": {"Vzz_1e21_V_per_m2": -9.25, "asymmetry": 0.22, "isotope": "14N", "quadrupole_coupling_size_MHz": 4.57, "highest_NQR_line_MHz": 3.68}, "H1": {"Vzz_1e21_V_per_m2": 3.6, "asymmetry": 0.12, "isotope": "2H", "quadrupole_coupling_size_MHz": 0.249, "highest_NQR_line_MHz": 0.194}, "H2": {"Vzz_1e21_V_per_m2": 2.89, "asymmetry": 0.06, "isotope": "2H", "quadrupole_coupling_size_MHz": 0.2, "highest_NQR_line_MHz": 0.153}, "H3": {"Vzz_1e21_V_per_m2": 3.66, "asymmetry": 0.13, "isotope": "2H", "quadrupole_coupling_size_MHz": 0.253, "highest_NQR_line_MHz": 0.197}, "H4": {"Vzz_1e21_V_per_m2": 2.8, "asymmetry": 0.07, "isotope": "2H", "quadrupole_coupling_size_MHz": 0.193, "highest_NQR_line_MHz": 0.148}, "H5": {"Vzz_1e21_V_per_m2": 2.77, "asymmetry": 0.05, "isotope": "2H", "quadrupole_coupling_size_MHz": 0.191, "highest_NQR_line_MHz": 0.146}, "H6": {"Vzz_1e21_V_per_m2": 2.81, "asymmetry": 0.04, "isotope": "2H", "quadrupole_coupling_size_MHz": 0.194, "highest_NQR_line_MHz": 0.148}, "H7": {"Vzz_1e21_V_per_m2": 2.52, "asymmetry": 0.06, "isotope": "2H", "quadrupole_coupling_size_MHz": 0.174, "highest_NQR_line_MHz": 0.133}, "H8": {"Vzz_1e21_V_per_m2": 2.83, "asymmetry": 0.08, "isotope": "2H", "quadrupole_coupling_size_MHz": 0.196, "highest_NQR_line_MHz": 0.151}, "H9": {"Vzz_1e21_V_per_m2": 2.82, "asymmetry": 0.03, "isotope": "2H", "quadrupole_coupling_size_MHz": 0.195, "highest_NQR_line_MHz": 0.147}, "H10": {"Vzz_1e21_V_per_m2": 2.75, "asymmetry": 0.03, "isotope": "2H", "quadrupole_coupling_size_MHz": 0.19, "highest_NQR_line_MHz": 0.144}, "H11": {"Vzz_1e21_V_per_m2": 2.96, "asymmetry": 0.26, "isotope": "2H", "quadrupole_coupling_size_MHz": 0.205, "highest_NQR_line_MHz": 0.167}, "H12": {"Vzz_1e21_V_per_m2": 3.2, "asymmetry": 0.26, "isotope": "2H", "quadrupole_coupling_size_MHz": 0.221, "highest_NQR_line_MHz": 0.18}, "H13": {"Vzz_1e21_V_per_m2": 2.79, "asymmetry": 0.03, "isotope": "2H", "quadrupole_coupling_size_MHz": 0.193, "highest_NQR_line_MHz": 0.146}, "H14": {"Vzz_1e21_V_per_m2": 2.78, "asymmetry": 0.03, "isotope": "2H", "quadrupole_coupling_size_MHz": 0.192, "highest_NQR_line_MHz": 0.146}, "H15": {"Vzz_1e21_V_per_m2": 2.84, "asymmetry": 0.04, "isotope": "2H", "quadrupole_coupling_size_MHz": 0.196, "highest_NQR_line_MHz": 0.149}, "H16": {"Vzz_1e21_V_per_m2": 3.37, "asymmetry": 0.24, "isotope": "2H", "quadrupole_coupling_size_MHz": 0.233, "highest_NQR_line_MHz": 0.189}, "Cl1": {"Vzz_1e21_V_per_m2": 35.2, "asymmetry": 0.15, "Vzz_axis": "towards a neighbouring C", "isotope": "35Cl", "quadrupole_coupling_size_MHz": 69.6, "highest_NQR_line_MHz": 34.9}, "Cl2": {"Vzz_1e21_V_per_m2": 15.1, "asymmetry": 0.16, "Vzz_axis": "towards a neighbouring Pd", "isotope": "35Cl", "quadrupole_coupling_size_MHz": 29.8, "highest_NQR_line_MHz": 15.0}, "Cl3": {"Vzz_1e21_V_per_m2": 15.1, "asymmetry": 0.22, "Vzz_axis": "towards a neighbouring Pd", "isotope": "35Cl", "quadrupole_coupling_size_MHz": 29.9, "highest_NQR_line_MHz": 15.1}}}, "structure": {"cell": {"a": 8.2, "b": 8.446, "c": 11.504, "alpha": 79.25, "beta": 67.91, "gamma": 82.27}, "sites": [["Pd", "2i", 0.1022, 0.3167, 0.4334], ["C", "2i", 0.0083, 0.2031, 0.9653], ["C", "2i", 0.0507, 0.2225, 0.0675], ["C", "2i", 0.0933, 0.2885, 0.8464], ["C", "2i", 0.1764, 0.3273, 0.0528], ["C", "2i", 0.2137, 0.5765, 0.6358], ["C", "2i", 0.2132, 0.4005, 0.8312], ["C", "2i", 0.2547, 0.4183, 0.9352], ["C", "2i", 0.2668, 0.7812, 0.444], ["C", "2i", 0.3538, 0.8976, 0.1489], ["C", "2i", 0.378, 0.9776, 0.2492], ["C", "2i", 0.461, 0.9243, 0.8058], ["N", "2i", 0.0506, 0.5617, 0.6541], ["N", "2i", 0.1038, 0.803, 0.4496], ["N", "2i", 0.2973, 0.4944, 0.7135], ["N", "2i", 0.3174, 0.6767, 0.5346], ["N", "2i", 0.4004, 0.8562, 0.3515], ["H", "2i", -0.0138, 0.4863, 0.733], ["H", "2i", 0.088, 0.8803, 0.0228], ["H", "2i", 0.0835, 0.8863, 0.3799], ["H", "2i", 0.0711, 0.2626, 0.765], ["H", "2i", 0.2119, 0.3395, 0.1323], ["H", "2i", 0.2454, 0.8181, 0.1894], ["H", "2i", 0.2618, 0.0589, 0.2904], ["H", "2i", 0.3496, 0.5035, 0.9235], ["H", "2i", 0.3284, 0.9898, 0.0765], ["H", "2i", 0.3421, 1.0026, 0.8446], ["H", "2i", 0.4186, 0.5292, 0.7009], ["H", "2i", 0.4427, 0.6861, 0.5293], ["H", "2i", 0.4471, 0.8668, 0.733], ["H", "2i", 0.4737, 0.8241, 0.1039], ["H", "2i", 0.4732, 0.8301, 0.8817], ["H", "2i", 0.4835, 0.151, 0.6345], ["Cl", "2i", 0.0538, 0.889, 0.7851], ["Cl", "2i", 0.2847, 0.1676, 0.5342], ["Cl", "2i", 0.3294, 0.4635, 0.284]], "relaxed_in": "r²SCAN+rVV10", "starting_structure": "a measured one from the Crystallography Open Database"}, "ground_state": {"method": "r²SCAN+rVV10", "program": "dft", "energy_above_hull_meV_per_atom": 199, "magnetic_order": "none"}, "notes_on_the_results": {"notes": ["In 10²¹ V/m², Vzz comes out as −14.7 (asymmetry 0.33) at Pd. That isn't given as a value, since it's what is left of large parts that cancel, on which our codes have disagreed.", "By Löwdin's projections, Cl1's p orbital along the axis of Vzz holds 1.27 electrons, and the two across it 1.93 each on average; Cl2's p orbital along the axis of Vzz holds 1.69 electrons, and the two across it 1.95 each on average; Cl3's p orbital along the axis of Vzz holds 1.68 electrons, and the two across it 1.94 each on average. These counts move charge from anions to cations, so they compare only between sites with like neighbours, and to about 0.03 electron. In our tests such counts followed large changes of a gradient, but not always those of about 10%.", "Where the asymmetry is near 1, Vzz's sign and axis say little.", "The remaining notes are on the crystal's structure and ground state.", "Its volume ends 7% smaller than in the measured structure from which it began. The calculation leaves out thermal and zero-point expansion."]}, "run_times": {"this_property": ["r²SCAN+rVV10 single point with electric field gradients (72 atoms, 72 k-points): 22 s on 16 vCPUs (AMD EPYC).", "r²SCAN+rVV10 single point (72 atoms, 72 k-points): 35 s on 16 vCPUs (AMD EPYC).", "Together these used 15 vCPU-minutes."]}}